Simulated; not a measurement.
{"formula": "Zr2As3Se", "space_group": "P4mm", "property": "orbital make-up of the electronic states", "method": {"name": "r²SCAN, with Löwdin's projections of the states", "program": "our DFT code", "known_error": "In our tests on 61 crystals, our DFT code and VASP agreed within 0.05 eV on a centre and 1 point on a share nine times in ten, but another choice of orbitals often changes a share by 10 to 60% of itself, and typically moves a centre by 0.1 eV, or by 0.3 for an early metal's d and 0.7 for a metal's p."}, "notes": ["Our DFT code projects the states on free atoms' orbitals, made orthogonal by Löwdin's method, and our own script averages over energy, so counts and shares are approximate.", "A shell's centre is the mean energy of the middle 80% of its filled states, over all its element's atoms, and its marks are the means around their 10% and 90% points. Its count includes its share of the bonds, so a formally empty shell has one too.", "Energies are from the Fermi level, and states are counted down to −17 eV. A shell may have gaps between its marks, so its centre is a mean and needn't be a level. Weight in a distant band can pull a mark far out, and the centre too.", "Densities of states are of both spins, and are converged to about 5%, except beside narrow peaks and in dips. Those at the Fermi level are averaged over about 0.1 eV, so beside a steep edge they take in its tail.", "The rest of the states lies in shells that aren't named, such as most elements' outer s, or in no orbital, as between the atoms. Most metals' empty p shells aren't projected on, so their neighbours' counts and shares take in part of that weight.", "These states are calculated without spin–orbit coupling, which would split Se 4p."], "values": {"filled_shells": {"Zr 4d": {"electrons_per_atom": 2.9, "centre_eV": null, "lower_mark_eV": null, "upper_mark_eV": -1.1}, "As 4s": {"electrons_per_atom": 1.6, "centre_eV": -11.31, "lower_mark_eV": -14.0, "upper_mark_eV": -6.0}, "As 4p": {"electrons_per_atom": 3.5, "centre_eV": -3.73, "lower_mark_eV": null, "upper_mark_eV": -1.3}, "Se 4p": {"electrons_per_atom": 4.5, "centre_eV": -4.35, "lower_mark_eV": -6.0, "upper_mark_eV": -2.2}}, "states_at_the_fermi_level_per_eV_per_atom": 0.2, "mean_states_per_eV_per_atom_in_ranges_from_the_fermi_level": {"−1.5 to 0 eV": 0.28, "−0.3 to 0 eV": 0.18, "0 to 0.3 eV": 0.2, "0 to 1.5 eV": 0.55}, "shares_at_the_fermi_level_percent": {"Zr 4d": 51, "As 4p": 33, "As 4s": 7, "Se 4p": 5, "the rest": 4}, "states_at_the_fermi_level_per_eV_per_atom_of_its_element": {"Zr 4d": 0.31, "As 4s": 0.027, "As 4p": 0.13, "Se 4p": 0.061}}, "structure": {"cell": {"a": 3.804, "c": 8.093}, "sites": [["Zr", "1a", 0, 0, 0], ["Zr", "1b", 0.5, 0.5, 0.4695], ["As", "1a", 0, 0, 0.3575], ["As", "2c", 0.5, 0, 0.7363], ["Se", "1b", 0.5, 0.5, 0.1137]], "relaxed_in": "r²SCAN", "starting_structure": "a calculated one from the Materials Project"}, "ground_state": {"method": "r²SCAN", "program": "our DFT code", "energy_above_hull_meV_per_atom": 37, "magnetic_order": "none"}, "notes_on_the_results": {"notes": ["Part of Zr 4d lies far down, among the s bands, which pull its lower mark down to −9.1 eV, and can pull its centre too, which comes out at −3.46 eV, so neither is given as a value.", "Part of As 4p lies far down, among the s bands, which pull its lower mark down to −7.8 eV, so that isn't given as a value.", "Within 1.5 eV of the Fermi level the density of states, per eV and atom and averaged over about 0.1 eV, is highest (1.25) at the upper end of that range. Within 1.5 eV of the Fermi level it is lowest (0.17) at −0.35 eV."]}, "run_times": {"this_property": ["Our DFT code, r²SCAN single point with density of states (6 atoms, 405 k-points, 2,312-point k-mesh for the density of states): 61 s on 4 vCPUs (AMD EPYC)."]}}